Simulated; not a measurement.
{"material": "Ruddlesden–Popper Sr₄Ti₃O₁₀, as a (001) film clamped to the lattice of SrVO₃", "wanted": "its permittivity, soft modes and gap, as a capacitor's dielectric", "series": ["Ruddlesden–Popper Srₙ₊₁TiₙO₃ₙ₊₁, as a (001) film clamped to the lattice of SrVO₃: n changes", "Ruddlesden–Popper Sr₄Ti₃O₁₀, as a (001) film clamped to the lattice of an electrode: the electrode changes"], "method": "Plane-wave PAW DFT in VASP 6.6.1 (a patched build, r10), at 0 K and without spin, in a neutral periodic cell, Sr₈Ti₆O₂₀. It has a cutoff of 600 eV, mostly the GW potentials, a correction for Pulay stress, and 16 k-points, moved a quarter of a step off Γ. The learned potential PET-MAD searched for distortions from 33 shaken starts, and PBEsol relaxed its lowest minimum. Each functional relaxed the atoms and the lattice itself, and went on downhill wherever a vibration at Γ was unstable, alone or with a strain, whose stiffness was taken from the learned potential. So only distortions with this cell's period were tried. The film is a bulk cell with no surfaces, which can stretch and shear out of its plane. Its strain is counted from the stress-free cell's lattice in the same functional, made tetragonal at its own volume, and is positive in tension. The electrode gives only its lattice, which is relaxed in that functional without spin. The misfit is between the two crystals' lattices, each averaged to its ideal phase's symmetry. Force constants are by central differences: along all 99 directions in PBEsol, and along the soft and polar ones (18 in r²SCAN+rVV10 and 18 in the LDA) in the others, with PBEsol's between the rest. Optical permittivities and Born charges are by perturbation theory, which VASP doesn't have for meta-GGAs. So each permittivity that is labelled r²SCAN+rVV10 has that functional's structure and forces, but PBEsol's optical part and Born charges on that structure. For fields of 1 MV/cm, the atoms are relaxed at fixed strain under the field's forces on their zero-field Born charges, with the symmetry that the field leaves. Gaps are on a finer mesh through Γ. A hybrid's is for the r²SCAN+rVV10 structure, as PBEsol's gap there plus the hybrid's change from it on a coarse mesh. The dielectric-dependent hybrid is PBE0 with its share of exact exchange set to 1 over PBEsol's mean optical permittivity there.", "definitions": "Permittivities are relative and at fixed strain, for one domain with classical ions at 0 K, and have no part from moving walls, hopping defects or carriers. a, b and c are the conventional axes of the ideal Ruddlesden–Popper structure, as this cell deforms them. Where it shears them, values along a, b and c are along the three perpendicular directions that lie nearest to them. A mean is a third of the trace. A numerical range is for every force constant being 0.1 eV/Å² stiffer or softer, and a permittivity is given as over a value where a direction that carries a dipole is too flat to resolve. The permittivity between two fields is the change in electric displacement over the change in field, each applied to the relaxed cell. An axis's soft mode is the lowest transverse vibration that gives at least a tenth of the ions' permittivity along it, or else the one that gives most. Where several give about a tenth, a slight change in the forces can change which that is. Even with no strain, a film's plane can split equal vibrations, and so their share. A negative frequency is an imaginary one. A polar distortion is one that allows a polarisation which the ions on their ideal sites wouldn't, and may be only a dopant's off-centring. Shifts are from the nearest ideal sites, less the anions' mean shift. Their polarisation has no part from the electrons, and includes that of the atoms that move around a dopant or vacancy, which isn't ferroelectricity. Space groups hold within 0.012 Å, and coordinations are Hoppe's effective ones. A cell's framework is the bonds of the cations on Ti's sites, up to 1.3 times each one's mean length. The cell counts as its phase while it keeps most of the ideal framework's bonds, gains few others, and keeps roughly its shape, so it may be tilted, distorted, or rebuilt around a dopant.", "known_errors": ["Against measurements, where the first method is judged by marks that were set beforehand. In these checks alone, a cell with any polar distortion counts as having a 1/ε of 0, since none of the measured crystals is ferroelectric.", "1/ε of titanates and KTaO₃ at room temperature, in r²SCAN+rVV10, PBEsol and the LDA: 5 values are off by a mean 46%, 61% and 32%, or with signs −43%, −61% and −12% (mark 20%). That misses. Scored again afterwards, with each polar cell's own permittivity: 5 values are off by a mean 36%, 42% and 32%, or with signs −33%, −41% and −12%.", "1/ε of rutile, titanates and BaZrO₃ under 50 K, in r²SCAN+rVV10, PBEsol and the LDA: 6 values are off by a mean 32%, 49% and 31%, or with signs −27%, −49% and −2.7% (mark 20%). That misses.", "1/ε between undoped oxides or their axes, in r²SCAN+rVV10, PBEsol and the LDA: 20 changes are off by 23%, 24% and 26% of their mean size (mark 50%); the sign is right in 20, 20 and 20 of 20 (mark 80%). That passes. Scored again afterwards, with each polar cell's own permittivity: 20 changes are off by 24%, 26% and 26% of their mean size; the sign is right in 20, 19 and 20 of 20.", "Whether a crystal, alloy or strained film is ferroelectric when cold, in r²SCAN+rVV10, PBEsol and the LDA: it's right in 17, 15 and 17 of 19 (mark 80%). That passes.", "Anatase's soft mode under strain, with no measurement on strained rutile, in r²SCAN+rVV10, PBEsol and the LDA: 3 changes are off by 113%, 121% and 62% of their mean size (mark 50%); the sign is right in 3, 3 and 3 of 3 (mark 100%). That misses.", "SrTiO₃'s permittivity between ±1 MV/cm at room temperature, from a fit that is probably extrapolated, and which of two directions in rutile a field lowers more, in r²SCAN+rVV10, PBEsol and the LDA: 1 value is off by 39%, 54% and 17%, or with signs 39%, 54% and 17% (mark 30%); the sign is right in 1, 1 and 1 of 1 (mark 100%). That misses.", "Undoped oxides' soft modes at room temperature, in r²SCAN+rVV10, PBEsol and the LDA: 11 values are off by a mean 17%, 27% and 15%, or with signs −14%, −27% and −9% (mark 15%). That misses.", "Lattice constants from rutile to RuO₂, IrO₂ and SnO₂, in r²SCAN+rVV10, PBEsol and the LDA: 6 changes are off by 10%, 17% and 16% of their mean size (mark 20%); the sign is right in 6, 6 and 6 of 6 (mark 100%). That passes.", "Undoped oxides' lattice constants at room temperature, in r²SCAN+rVV10, PBEsol and the LDA: 12 values are off by a mean 0.2%, 0.3% and 1.2%, or with signs −0.2%, −0.3% and −1.2% (mark 0.5%). That passes.", "Undoped oxides' optical permittivity, which for the first method is PBEsol's on its structure, in r²SCAN+rVV10, PBEsol and the LDA: 7 values are off by a mean 15%, 16% and 15%, or with signs 15%, 16% and 15% (mark 10%). That misses.", "Undoped oxides' gaps, mostly optical ones, in HSE06, the dielectric-dependent hybrid, r²SCAN+rVV10, PBEsol and the LDA: 18 values are off by a mean 8%, 6%, 29%, 42% and 40%, or with signs −2.6%, 3.0%, −29%, −42% and −40% (mark 10%); 11 changes are off by 38%, 20%, 38%, 48% and 43% of their mean size (mark 50%); the sign is right in 10, 11, 10, 9 and 10 of 11 (mark 80%). That passes.", "A ferroelectric cell's permittivity is that of one frozen domain. So a dopant or strain that makes it more polar can lower it here, and yet raise it at room temperature, by bringing the Curie point nearer. No such permittivity has a check against measurements.", "A finer k-mesh moved a soft mode's force constant by up to 0.1 eV/Å² in rutile, anatase and SrTiO₃, which is about 3% of a permittivity of 100, and 30% of one of 1,000. Equivalent axes can differ by as much. Four cases were repeated whole on finer meshes, which moved their gaps by under 1%.", "In the first 63 repeats in Quantum ESPRESSO, with other potentials, PBEsol's 1/ε differed by a median 3%. Soft crystals differed more: KTaO₃'s permittivity was about 330 here and 2,500 there, and BaO's 109 and 75.", "The learned potential slightly favours polar forms. Of the first 135 cells that were searched again from another seed, two ended lower, by 1 and 4 meV per formula unit. "], "static_permittivity_normal_to_the_film": {"r²SCAN+rVV10": 50.3, "PBEsol": 53.9, "LDA": 45.0}, "static_permittivity_along_a_b_c": {"r²SCAN+rVV10": [81.4, 81.4, 50.3], "PBEsol": [97.5, 97.5, 53.9], "LDA": [76.2, 76.2, 45.0]}, "mean_static_permittivity": {"r²SCAN+rVV10": 71.1, "PBEsol": 83.0, "LDA": 65.8}, "optical_permittivity_along_a_b_c": {"PBEsol on the r²SCAN+rVV10 structure": [5.8, 5.8, 5.45], "PBEsol": [5.8, 5.8, 5.46], "LDA": [5.82, 5.82, 5.48]}, "normal to the film": {"static_permittivity's_numerical_range": {"r²SCAN+rVV10": [49.2, 51.7], "PBEsol": [52.6, 55.4], "LDA": [44.1, 46.0]}, "permittivity_between_fields_of_±1_MV_per_cm": {"r²SCAN+rVV10": 50.0, "PBEsol": 53.5, "LDA": 44.8}, "polarisation_gained_in_each_field_uC_per_cm2": {"r²SCAN+rVV10": [4.33, 4.33], "PBEsol": [4.65, 4.65], "LDA": [3.88, 3.88]}, "energy_stored_in_each_field_J_per_cm3": {"r²SCAN+rVV10": [2.14, 2.14], "PBEsol": [2.3, 2.3], "LDA": [1.93, 1.93]}}, "soft_mode_along_a_b_c_per_cm": {"r²SCAN+rVV10": [160, 160, 194], "PBEsol": [124, 124, 191], "LDA": [156, 156, 205]}, "its_share_of_the_ions'_permittivity": {"r²SCAN+rVV10": [0.24, 0.24, 0.41], "PBEsol": [0.16, 0.16, 0.41], "LDA": [0.24, 0.24, 0.3]}, "the_cell's_lowest_and_highest_optical_vibration_per_cm": {"PBEsol": [73, 855]}, "gap_eV": {"r²SCAN+rVV10": 2.46, "PBEsol": 2.08, "LDA": 2.1, "HSE06": 3.58, "dielectric-dependent hybrid": 3.64}, "dielectric-dependent_hybrid's_share_of_exact_exchange": 0.176, "space_group": {"r²SCAN+rVV10": "Cmce", "PBEsol": "Cmce", "LDA": "Cmce"}, "a_b_c_A": {"r²SCAN+rVV10": [3.818, 3.818, 28.499], "PBEsol": [3.811, 3.811, 28.472], "LDA": [3.776, 3.776, 28.215]}, "angles_deg": {"r²SCAN+rVV10": [90.0, 90.0, 90.0], "PBEsol": [90.0, 90.0, 90.0], "LDA": [90.0, 90.0, 90.0]}, "volume_per_formula_unit_A3": {"r²SCAN+rVV10": 207.75, "PBEsol": 206.71, "LDA": 201.17}, "mean_polar_shift_of_Ti_along_a_b_c_A": {"r²SCAN+rVV10": [0.0, 0.0, 0.0], "PBEsol": [0.0, 0.0, 0.0], "LDA": [0.0, 0.0, 0.0]}, "mean_angle_at_the_anions_that_join_octahedra_deg": {"r²SCAN+rVV10": 173.2, "PBEsol": 171.1, "LDA": 170.4}, "as_a_film": {"normal_along_a_b_c": [0.0, 0.0, 1.0], "electrode's_a_A": {"r²SCAN+rVV10": [3.818], "PBEsol": [3.811], "LDA": [3.776]}, "strain_of_a_that_sets_the_plane_percent": {"r²SCAN+rVV10": [-1.93], "PBEsol": [-1.96], "LDA": [-1.89]}, "mean_stress_in_the_plane_GPa": {"r²SCAN+rVV10": -6.4, "PBEsol": -6.0, "LDA": -6.1}, "energy_over_the_stress-free_cell_meV_per_formula_unit": {"r²SCAN+rVV10": 160.8, "PBEsol": 155.9, "LDA": 151.4}}, "what_explains_them_in_r²SCAN+rVV10": {"by_element": {"Sr": {"mean_bond_A": 2.676, "shortest_bond_A": 2.491, "coordination": 10.1, "largest_shift_A": 0.04, "mean_PBEsol_born_charge_along_a_b_c_e": [2.46, 2.46, 2.67]}, "Ti": {"mean_bond_A": 1.936, "shortest_bond_A": 1.912, "coordination": 5.9, "largest_shift_A": 0.04, "mean_PBEsol_born_charge_along_a_b_c_e": [7.31, 7.31, 5.93]}, "O": {"largest_shift_A": 0.24, "mean_PBEsol_born_charge_along_a_b_c_e": [-3.18, -3.18, -2.85]}}, "framework's_bonds": {"ideal": 36, "lost": 0, "new": 0}, "valence_edge": {"over_the_mean_potential_at_the_oxygen_cores_eV": 122.03, "elements'_shares": {"O": 0.97}}, "conduction_edge": {"over_the_mean_potential_at_the_oxygen_cores_eV": 124.49, "elements'_shares": {"Ti": 0.95}}}, "changes": {"from": "Ruddlesden–Popper Sr₄Ti₃O₁₀, as a (001) film at 0% biaxial strain", "1000 over the static permittivity normal to the film": {"r²SCAN+rVV10": -6.5, "PBEsol": -6.6, "LDA": -6.0, "methods_agree_on_the_sign": "yes"}, "1000 over the mean static permittivity": {"r²SCAN+rVV10": 8.7, "PBEsol": 10.1, "LDA": 8.4, "methods_agree_on_the_sign": "yes"}, "the permittivity between fields of ±1 MV/cm normal to the film": {"r²SCAN+rVV10": 12.2, "PBEsol": 13.7, "LDA": 9.3, "methods_agree_on_the_sign": "yes"}, "the gap, in eV": {"r²SCAN+rVV10": 0.19, "PBEsol": 0.2, "LDA": 0.22, "HSE06": 0.18, "dielectric-dependent hybrid": 0.19, "methods_agree_on_the_sign": "yes"}}, "r²SCAN+rVV10_structure": {"cell_A": [[3.818, 3.818, 0.0], [3.818, -3.818, 0.0], [-1.909, -1.909, -14.249]], "fractional_positions": {"Sr": "0.2034 0.5000 0.4068; 0.0692 0.5000 0.1384; 0.7034 0.0000 0.4068; 0.2966 0.0000 0.5932; 0.5692 0.0000 0.1384; 0.4308 0.0000 0.8616; 0.7966 0.5000 0.5932; 0.9308 0.5000 0.8616", "Ti": "0.3601 0.5000 0.7202; 0.1399 0.0000 0.2798; 0.8601 0.0000 0.7202; 0.0000 0.0000 0.0000; 0.6399 0.5000 0.2798; 0.5000 0.5000 0.0000", "O": "0.0980 0.2632 0.7223; 0.1243 0.7632 0.7223; 0.2908 0.5000 0.5817; 0.4306 0.5000 0.8612; 0.3757 0.2632 0.2777; 0.5980 0.2368 0.7223; 0.2092 0.0000 0.4183; 0.7908 0.0000 0.5817; 0.0694 0.0000 0.1388; 0.9306 0.0000 0.8612; 0.2817 0.2183 0.0000; 0.4020 0.7632 0.2777; 0.6243 0.7368 0.7223; 0.2183 0.7183 0.0000; 0.9020 0.7368 0.2777; 0.8757 0.2368 0.2777; 0.7092 0.5000 0.4183; 0.5694 0.5000 0.1388; 0.7183 0.7817 0.0000; 0.7817 0.2817 0.0000"}}, "run_times": ["a search with the learned potential PET-MAD, 3 runs (20 to 34 atoms): 65 to 131 s each on 16 vCPUs (AMD EPYC, Intel Xeon).", "PBEsol relaxation in VASP, 5 runs (34 atoms): 426 to 883 s each on 32 vCPUs (AMD EPYC).", "PBEsol forces on displaced atoms in VASP, 6 runs (34 atoms): 913 to 2,276 s each on 32 vCPUs (AMD EPYC, Intel Xeon).", "PBEsol relaxation in VASP (20 atoms): 688 s on 16 vCPUs (AMD EPYC).", "r²SCAN+rVV10 relaxation in VASP, 3 runs (34 atoms): 983 to 2,195 s each on 32 vCPUs (AMD EPYC, Intel Xeon).", "PBEsol permittivity and Born charges by perturbation theory in VASP, 3 runs (34 atoms): 1,913 to 3,519 s each on 32 vCPUs (AMD EPYC, Intel Xeon).", "r²SCAN+rVV10 forces on displaced atoms in VASP, 10 runs (34 atoms): 529 to 1,286 s each on 32 vCPUs (AMD EPYC, Intel Xeon).", "r²SCAN+rVV10 relaxation in VASP (20 atoms): 1,562 s on 16 vCPUs (Intel Xeon).", "r²SCAN+rVV10 relaxation under constant forces in VASP, 2 runs (34 atoms): 939 to 1,952 s each on 32 vCPUs (AMD EPYC, Intel Xeon).", "r²SCAN+rVV10 levels on a fine mesh in VASP (34 atoms): 251 s on 32 vCPUs (Intel Xeon).", "PBEsol relaxation under constant forces in VASP (34 atoms): 279 s on 32 vCPUs (Intel Xeon).", "PBEsol levels on a fine mesh in VASP, 3 runs (34 atoms): 301 to 313 s each on 32 vCPUs (AMD EPYC).", "LDA relaxation in VASP, 2 runs (34 atoms): 623 to 700 s each on 32 vCPUs (AMD EPYC).", "LDA forces on displaced atoms in VASP, 5 runs (34 atoms): 377 to 1,692 s each on 32 vCPUs (AMD EPYC).", "LDA relaxation in VASP (20 atoms): 1,064 s on 16 vCPUs (AMD EPYC).", "LDA permittivity and Born charges by perturbation theory in VASP (34 atoms): 1,685 s on 32 vCPUs (AMD EPYC).", "LDA relaxation under constant forces in VASP (34 atoms): 384 s on 32 vCPUs (AMD EPYC).", "LDA levels on a fine mesh in VASP (34 atoms): 215 s on 32 vCPUs (AMD EPYC).", "HSE06 single point in VASP, 2 runs (34 atoms): 1,212 to 1,611 s each on 32 vCPUs (AMD EPYC, Intel Xeon).", "dielectric-dependent hybrid single point in VASP (34 atoms): 1,100 s on 32 vCPUs (Intel Xeon)."]}